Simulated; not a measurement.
{"material": "amorphous Y₀.₇Nb₀.₃O₁.₈ on In₂AsP", "family": "amorphous insulators on silicon, germanium and other cubic channels", "design": {"channel": "In2AsP", "host": "Y", "guest": "Nb", "share": 0.3, "nitrogen": 0}, "what": "one periodic stack of amorphous Y₀.₇Nb₀.₃O₁.₈ and In₂AsP(001), with two interfaces", "formula": "In48Nb15Y35As20O102P20", "method": "A stack is periodic, with two abrupt interfaces on In₂AsP(001), and has no native oxide, interlayer, hydrogen or fixed charge. Both of the channel's faces end in In. The insulator has just enough extra anions to take the electrons of the faces' cut bonds. The channel is an unstrained, ordered cell of eight atoms, and not a random alloy. The insulator was melted and quenched between the faces by the learned potential PET-MAD, with every mass set to 25 u, under restraints that keep the channel whole, its back bonds free of anions, the anions apart and the film unpolarised. Then r²SCAN relaxed it for up to about eight steps at one k-point, with the channel's inner planes held, and lined up the two sides by the potentials at their atoms. The insulator's edges are medians over 6 cells of the glass alone, which PET-MAD quenched and r²SCAN relaxed. They are from PBE0 with 1/ε∞ of exact exchange, in one snapshot of PET-MAD's zero-point and 300 K vibrations. The channel's edges are HSE06's at r²SCAN's lattice, with the valence edge raised as spin–orbit coupling raises r²SCAN's. The code is our DFT code, but for the channel's lattice and spin–orbit shift and the glass's ε∞, which are VASP's.", "check_against_measurements": {"summary": "This method failed its check, against internal photoemission from one group on 12 channels and photoemission from seven groups on silicon. Between channels, a change in the insulator's conduction edge over the channel's valence edge was 0.68 eV off (root mean square), where 0.5 was allowed and predicting no change gives 0.70. A change of insulator was 0.69 eV off for electrons, against 0.64, and 0.87 for holes, against 0.92. Without silica, both were about twice as far off as predicting no change. Against internal photoemission, the conduction edges of insulators other than silica lay 0.5 eV too low on silicon, on average, and 0.5 eV too high on germanium. Barriers for holes were 0.7 eV too high on average, and Al₂O₃'s and HfO₂'s on silicon 0.9 to 2.3 eV too high. Nine of the alloy channels weren't compared, SiGe among them. The channel's gap, which the barrier for electrons subtracts, is unchecked, as are the density, the permittivity and the bonds.", "properties": {}}, "caveats": ["The potential feels no long-range field, and it sets where the ions near the interface end up, and so the interface's dipole. Melting eight pairs again in r²SCAN moved their mean barriers by up to 0.7 eV, and the standard errors leave that out.", "A stack has a gap if r²SCAN gives it over 0.3 eV at its one k-point. The others are averaged in, and the mean is unsound if they are the majority.", "By our own rule, a cell is partly crystallised if its cations' strongest Bragg peak is over half a perfect crystal's. Glassy ones have 0.15 to 0.4 of it, and some lie between.", "The hybrid's gaps of these glasses can miss those of real films by about 2 eV either way. Silica's is 9.9 eV against a measured 8.9 (Afanas'ev and Stesmans, 2000)."], "this_stack": {"electron_barrier_ev": 3.091, "hole_barrier_ev": 1.583, "r2scan_gap_at_one_k_point_ev": 1.524}, "mean_of_all_stacks": {"electron_barrier_ev": 2.552, "hole_barrier_ev": 2.122, "percent_with_a_gap": 100.0}, "partly_crystallised": false, "strongest_bragg_peak_of_the_cations": 0.289, "mean_atom_of_the_channel_faces": {"bonds_to_insulator_anions": 2.25, "bonds_to_insulator_cations": 0.0, "bonds_along_the_face": 0.0, "share_with_under_four_bonds": 0.0}, "largest_force_left_ev_angstrom": 0.25, "quench_ps": 13.8, "structure_from_learned_potential": {"lattice_angstrom": [[12.012, 0.0, 0.0], [0.0, 12.012, 0.0], [0.0, 0.0, 33.063]], "sites_fractional": [["In", 0.9659, 0.9676, 0.4502], ["In", 0.2522, 0.2383, 0.4683], ["In", 0.0078, 0.4951, 0.4552], ["In", 0.2296, 0.7289, 0.4613], ["In", 0.5298, 0.015, 0.4601], ["In", 0.7293, 0.2416, 0.4533], ["In", 0.5297, 0.5325, 0.4557], ["In", 0.7624, 0.7546, 0.4433], ["P", 0.1373, 0.3648, 0.4146], ["As", 0.3755, 0.1209, 0.4163], ["P", 0.1248, 0.8701, 0.4133], ["As", 0.3739, 0.6281, 0.4118], ["P", 0.6218, 0.3823, 0.4094], ["As", 0.8697, 0.128, 0.4085], ["P", 0.6239, 0.8815, 0.4087], ["As", 0.8827, 0.6123, 0.4045], ["In", 0.0088, 0.253, 0.3651], ["In", 0.2456, 0.9995, 0.3665], ["In", 0.0086, 0.7505, 0.3632], ["In", 0.248, 0.4967, 0.3655], ["In", 0.4996, 0.2491, 0.3656], ["In", 0.7449, 0.0029, 0.3618], ["In", 0.5011, 0.7513, 0.364], ["In", 0.7432, 0.4965, 0.3616], ["P", 0.125, 0.125, 0.3179], ["As", 0.375, 0.375, 0.3179], ["P", 0.125, 0.625, 0.3179], ["As", 0.375, 0.875, 0.3179], ["P", 0.625, 0.125, 0.3179], ["As", 0.875, 0.375, 0.3179], ["P", 0.625, 0.625, 0.3179], ["As", 0.875, 0.875, 0.3179], ["In", 0.004, 0.0, 0.2725], ["In", 0.246, 0.25, 0.2725], ["In", 0.004, 0.5, 0.2725], ["In", 0.246, 0.75, 0.2725], ["In", 0.504, 0.0, 0.2725], ["In", 0.746, 0.25, 0.2725], ["In", 0.504, 0.5, 0.2725], ["In", 0.746, 0.75, 0.2725], ["P", 0.125, 0.375, 0.2271], ["As", 0.375, 0.125, 0.2271], ["P", 0.125, 0.875, 0.2271], ["As", 0.375, 0.625, 0.2271], ["P", 0.625, 0.375, 0.2271], ["As", 0.875, 0.125, 0.2271], ["P", 0.625, 0.875, 0.2271], ["As", 0.875, 0.625, 0.2271], ["In", 0.004, 0.25, 0.1816], ["In", 0.246, 0.0, 0.1816], ["In", 0.004, 0.75, 0.1816], ["In", 0.246, 0.5, 0.1816], ["In", 0.504, 0.25, 0.1816], ["In", 0.746, 0.0, 0.1816], ["In", 0.504, 0.75, 0.1816], ["In", 0.746, 0.5, 0.1816], ["P", 0.125, 0.125, 0.1362], ["As", 0.375, 0.375, 0.1362], ["P", 0.125, 0.625, 0.1362], ["As", 0.375, 0.875, 0.1362], ["P", 0.625, 0.125, 0.1362], ["As", 0.875, 0.375, 0.1362], ["P", 0.625, 0.625, 0.1362], ["As", 0.875, 0.875, 0.1362], ["In", 0.997, 0.0063, 0.0897], ["In", 0.242, 0.2567, 0.09], ["In", 0.9967, 0.5072, 0.0913], ["In", 0.2388, 0.7578, 0.091], ["In", 0.5032, 0.0045, 0.0909], ["In", 0.7521, 0.2425, 0.0904], ["In", 0.5056, 0.4996, 0.0904], ["In", 0.7347, 0.7611, 0.0889], ["P", 0.1169, 0.3838, 0.0453], ["As", 0.3793, 0.1355, 0.0442], ["P", 0.1117, 0.8782, 0.0449], ["As", 0.3802, 0.6381, 0.0476], ["P", 0.6305, 0.3686, 0.0456], ["As", 0.8718, 0.1225, 0.038], ["P", 0.6204, 0.8906, 0.0409], ["As", 0.8668, 0.6333, 0.0434], ["In", 0.9771, 0.2848, 0.9981], ["In", 0.2298, 0.0191, 0.0046], ["In", 0.0126, 0.7276, 0.9964], ["In", 0.2325, 0.5293, 0.0076], ["In", 0.547, 0.2165, 0.0004], ["In", 0.7507, 0.9925, 0.9845], ["In", 0.4506, 0.8067, 0.0028], ["In", 0.7556, 0.4881, 0.0007], ["O", 0.1169, 0.677, 0.6434], ["Nb", 0.9833, 0.2997, 0.703], ["O", 0.5959, 0.6846, 0.5643], ["Y", 0.5225, 0.381, 0.733], ["O", 0.6273, 0.7328, 0.7215], ["O", 0.8972, 0.294, 0.5722], ["O", 0.6458, 0.4979, 0.9513], ["O", 0.0961, 0.7669, 0.7325], ["O", 0.9526, 0.5059, 0.5728], ["Y", 0.2465, 0.1809, 0.752], ["O", 0.5322, 0.3176, 0.7925], ["Y", 0.5653, 0.5279, 0.6069], ["O", 0.7165, 0.0147, 0.5708], ["O", 0.7377, 0.3357, 0.5071], ["O", 0.4309, 0.7793, 0.8163], ["O", 0.0932, 0.4594, 0.8916], ["O", 0.7322, 0.0357, 0.7456], ["Y", 0.9164, 0.1802, 0.8129], ["O", 0.7654, 0.0737, 0.8352], ["Y", 0.1362, 0.8565, 0.614], ["Y", 0.1357, 0.3231, 0.8474], ["Y", 0.3049, 0.2765, 0.9402], ["O", 0.1398, 0.2531, 0.7011], ["O", 0.2601, 0.3853, 0.8029], ["O", 0.3555, 0.3147, 0.7262], ["O", 0.9424, 0.0487, 0.5031], ["O", 0.6634, 0.7364, 0.8052], ["O", 0.0301, 0.8278, 0.5633], ["O", 0.8218, 0.737, 0.5517], ["O", 0.7189, 0.3037, 0.9016], ["O", 0.0048, 0.0797, 0.8702], ["Y", 0.3296, 0.4702, 0.5483], ["O", 0.3245, 0.562, 0.6654], ["O", 0.8712, 0.6492, 0.7061], ["O", 0.7332, 0.8317, 0.9499], ["O", 0.7139, 0.4958, 0.5621], ["O", 0.7741, 0.2768, 0.7918], ["O", 0.632, 0.678, 0.8811], ["Y", 0.393, 0.9696, 0.6592], ["O", 0.4932, 0.2947, 0.9439], ["Nb", 0.6358, 0.0676, 0.6999], ["O", 0.2343, 0.7075, 0.887], ["O", 0.4745, 0.145, 0.5645], ["O", 0.3327, 0.3034, 0.5196], ["O", 0.2288, 0.8622, 0.7902], ["O", 0.2016, 0.1697, 0.8889], ["O", 0.3319, 0.758, 0.5079], ["O", 0.6286, 0.106, 0.9641], ["O", 0.2307, 0.445, 0.608], ["O", 0.0808, 0.4383, 0.671], ["Nb", 0.7195, 0.6192, 0.7048], ["Y", 0.0157, 0.7743, 0.7959], ["O", 0.9, 0.6273, 0.8052], ["Y", 0.0489, 0.5955, 0.7028], ["O", 0.8313, 0.0301, 0.9293], ["O", 0.525, 0.9376, 0.5188], ["O", 0.1836, 0.1607, 0.9704], ["O", 0.8236, 0.813, 0.8543], ["Y", 0.5343, 0.6036, 0.8262], ["Nb", 0.0782, 0.1236, 0.919], ["Y", 0.7413, 0.9068, 0.8023], ["Nb", 0.5061, 0.2603, 0.6273], ["O", 0.1656, 0.6593, 0.9739], ["O", 0.5286, 0.1109, 0.6513], ["O", 0.591, 0.9351, 0.8859], ["O", 0.8611, 0.8524, 0.4789], ["O", 0.3358, 0.8466, 0.713], ["Y", 0.5627, 0.3017, 0.532], ["Y", 0.4984, 0.8275, 0.7519], ["O", 0.4959, 0.916, 0.6008], ["O", 0.8863, 0.4141, 0.9715], ["O", 0.5206, 0.4419, 0.8718], ["Y", 0.283, 0.17, 0.5688], ["Y", 0.1901, 0.8195, 0.9332], ["Nb", 0.187, 0.8947, 0.7259], ["Y", 0.4156, 0.2814, 0.8368], ["O", 0.4959, 0.7645, 0.9445], ["O", 0.6738, 0.5891, 0.6531], ["O", 0.5956, 0.2025, 0.7243], ["O", 0.6024, 0.1574, 0.4854], ["O", 0.7033, 0.5254, 0.8251], ["Nb", 0.2522, 0.6176, 0.6202], ["O", 0.2895, 0.4435, 0.9584], ["O", 0.2997, 0.7779, 0.6122], ["Y", 0.0432, 0.3902, 0.6101], ["Nb", 0.5643, 0.0143, 0.566], ["O", 0.5276, 0.3796, 0.6619], ["O", 0.4937, 0.4684, 0.5105], ["O", 0.8454, 0.5816, 0.8885], ["Y", 0.688, 0.109, 0.8964], ["Y", 0.9329, 0.8999, 0.8974], ["O", 0.9553, 0.4233, 0.7369], ["O", 0.0994, 0.6239, 0.4818], ["Y", 0.4246, 0.7701, 0.5607], ["O", 0.9742, 0.3615, 0.4998], ["O", 0.3486, 0.5896, 0.8397], ["Y", 0.1471, 0.1135, 0.654], ["O", 0.2784, 0.0586, 0.7], ["Nb", 0.2827, 0.5302, 0.7828], ["O", 0.317, 0.8907, 0.9759], ["Nb", 0.5975, 0.3907, 0.9157], ["Y", 0.0182, 0.6559, 0.5417], ["Y", 0.919, 0.4208, 0.903], ["O", 0.1862, 0.607, 0.564], ["O", 0.5379, 0.9462, 0.7021], ["O", 0.1784, 0.1412, 0.5127], ["O", 0.1831, 0.6546, 0.8024], ["O", 0.9004, 0.3236, 0.6555], ["Y", 0.1643, 0.0155, 0.8277], ["O", 0.8618, 0.5573, 0.5048], ["Y", 0.8785, 0.9248, 0.5462], ["Nb", 0.2804, 0.7609, 0.8341], ["O", 0.1051, 0.9289, 0.6755], ["Nb", 0.6187, 0.8011, 0.9147], ["O", 0.4718, 0.3766, 0.5837], ["O", 0.6547, 0.6528, 0.4802], ["O", 0.9738, 0.1304, 0.6687], ["O", 0.4045, 0.5996, 0.5874], ["Nb", 0.7187, 0.6369, 0.5344], ["O", 0.2488, 0.0128, 0.6099], ["O", 0.0657, 0.8642, 0.8494], ["O", 0.1228, 0.2268, 0.5948], ["O", 0.3447, 0.2382, 0.631], ["O", 0.1215, 0.0142, 0.7552], ["O", 0.9334, 0.191, 0.7428], ["O", 0.6909, 0.4905, 0.7362], ["O", 0.2008, 0.5249, 0.7357], ["O", 0.5362, 0.1515, 0.8561], ["Y", 0.4513, 0.9883, 0.8414], ["O", 0.3346, 0.117, 0.8105], ["O", 0.762, 0.0525, 0.6672], ["O", 0.5586, 0.9681, 0.7899], ["O", 0.9484, 0.3421, 0.8416], ["Nb", 0.8597, 0.4139, 0.5354], ["O", 0.2938, 0.9077, 0.8648], ["O", 0.9443, 0.0604, 0.5849], ["Y", 0.8353, 0.1648, 0.6203], ["Y", 0.0145, 0.1755, 0.5388], ["O", 0.1082, 0.1875, 0.8047], ["O", 0.3022, 0.357, 0.8823], ["Y", 0.9099, 0.0229, 0.7183], ["O", 0.6458, 0.2482, 0.5981], ["O", 0.997, 0.2514, 0.9352], ["Y", 0.8249, 0.4427, 0.7852], ["Y", 0.6381, 0.1668, 0.7921], ["O", 0.4337, 0.5441, 0.7666], ["O", 0.0038, 0.7842, 0.9393], ["Y", 0.2523, 0.53, 0.9006], ["Nb", 0.7854, 0.6543, 0.844], ["O", 0.0933, 0.9791, 0.9385], ["Y", 0.2667, 0.3908, 0.6756], ["O", 0.9049, 0.9039, 0.7715]]}, "structure_after_r2scan": {"lattice_angstrom": [[12.012, 0.0, 0.0], [0.0, 12.012, 0.0], [0.0, 0.0, 33.063]], "sites_fractional": [["In", 0.9676, 0.9598, 0.45], ["In", 0.2501, 0.2354, 0.4692], ["In", 0.9943, 0.4868, 0.4571], ["In", 0.2263, 0.7118, 0.4621], ["In", 0.5218, 0.0055, 0.4575], ["In", 0.7308, 0.232, 0.4549], ["In", 0.5305, 0.533, 0.4537], ["In", 0.7616, 0.7514, 0.4422], ["P", 0.1335, 0.3639, 0.4159], ["As", 0.3707, 0.119, 0.4156], ["P", 0.1273, 0.8618, 0.4141], ["As", 0.3735, 0.6255, 0.4102], ["P", 0.6242, 0.3763, 0.4103], ["As", 0.8721, 0.1232, 0.4093], ["P", 0.6229, 0.8775, 0.4074], ["As", 0.8817, 0.6089, 0.4041], ["In", 0.0079, 0.2518, 0.3656], ["In", 0.243, 0.9963, 0.3665], ["In", 0.0071, 0.7478, 0.3635], ["In", 0.2452, 0.4938, 0.3658], ["In", 0.4989, 0.2477, 0.3661], ["In", 0.7449, 0.0025, 0.3621], ["In", 0.4998, 0.7487, 0.3631], ["In", 0.7411, 0.4941, 0.3619], ["P", 0.125, 0.125, 0.3179], ["As", 0.375, 0.375, 0.3179], ["P", 0.125, 0.625, 0.3179], ["As", 0.375, 0.875, 0.3179], ["P", 0.625, 0.125, 0.3179], ["As", 0.875, 0.375, 0.3179], ["P", 0.625, 0.625, 0.3179], ["As", 0.875, 0.875, 0.3179], ["In", 0.004, 0.0, 0.2725], ["In", 0.246, 0.25, 0.2725], ["In", 0.004, 0.5, 0.2725], ["In", 0.246, 0.75, 0.2725], ["In", 0.504, 0.0, 0.2725], ["In", 0.746, 0.25, 0.2725], ["In", 0.504, 0.5, 0.2725], ["In", 0.746, 0.75, 0.2725], ["P", 0.125, 0.375, 0.2271], ["As", 0.375, 0.125, 0.2271], ["P", 0.125, 0.875, 0.2271], ["As", 0.375, 0.625, 0.2271], ["P", 0.625, 0.375, 0.2271], ["As", 0.875, 0.125, 0.2271], ["P", 0.625, 0.875, 0.2271], ["As", 0.875, 0.625, 0.2271], ["In", 0.004, 0.25, 0.1816], ["In", 0.246, 0.0, 0.1816], ["In", 0.004, 0.75, 0.1816], ["In", 0.246, 0.5, 0.1816], ["In", 0.504, 0.25, 0.1816], ["In", 0.746, 0.0, 0.1816], ["In", 0.504, 0.75, 0.1816], ["In", 0.746, 0.5, 0.1816], ["P", 0.125, 0.125, 0.1362], ["As", 0.375, 0.375, 0.1362], ["P", 0.125, 0.625, 0.1362], ["As", 0.375, 0.875, 0.1362], ["P", 0.625, 0.125, 0.1362], ["As", 0.875, 0.375, 0.1362], ["P", 0.625, 0.625, 0.1362], ["As", 0.875, 0.875, 0.1362], ["In", 0.9999, 0.004, 0.0902], ["In", 0.2465, 0.2526, 0.0889], ["In", 0.9958, 0.5079, 0.0912], ["In", 0.2458, 0.7516, 0.0902], ["In", 0.5042, 0.0035, 0.0894], ["In", 0.753, 0.2417, 0.0901], ["In", 0.5072, 0.4981, 0.0896], ["In", 0.7358, 0.7597, 0.0884], ["P", 0.122, 0.3873, 0.0475], ["As", 0.3744, 0.1261, 0.0398], ["P", 0.114, 0.8724, 0.0466], ["As", 0.3897, 0.6386, 0.045], ["P", 0.6287, 0.3615, 0.0445], ["As", 0.8844, 0.1304, 0.0394], ["P", 0.6299, 0.8943, 0.0403], ["As", 0.8654, 0.6291, 0.0426], ["In", 0.0015, 0.283, 0.9957], ["In", 0.2156, 0.0102, 0.0], ["In", 0.0192, 0.7234, 0.9986], ["In", 0.239, 0.5253, 0.0074], ["In", 0.5494, 0.2056, 0.9985], ["In", 0.7764, 0.0011, 0.9857], ["In", 0.4602, 0.8129, 0.0015], ["In", 0.7616, 0.4751, 0.0003], ["O", 0.1239, 0.6667, 0.6435], ["Nb", 0.9983, 0.2925, 0.7037], ["O", 0.598, 0.6735, 0.5628], ["Y", 0.5282, 0.3708, 0.7336], ["O", 0.6368, 0.7156, 0.7172], ["O", 0.8997, 0.2811, 0.5735], ["O", 0.6482, 0.4866, 0.9516], ["O", 0.1002, 0.7609, 0.7324], ["O", 0.9491, 0.4927, 0.5734], ["Y", 0.251, 0.1713, 0.7539], ["O", 0.5369, 0.3061, 0.7928], ["Y", 0.5678, 0.5148, 0.605], ["O", 0.7112, 0.9914, 0.5628], ["O", 0.7292, 0.3197, 0.5097], ["O", 0.4289, 0.7743, 0.8149], ["O", 0.0996, 0.4587, 0.8891], ["O", 0.7404, 0.028, 0.7471], ["Y", 0.9195, 0.1714, 0.8138], ["O", 0.7678, 0.0683, 0.8372], ["Y", 0.145, 0.847, 0.6121], ["Y", 0.1376, 0.3091, 0.8498], ["Y", 0.29, 0.2604, 0.9413], ["O", 0.1532, 0.2448, 0.7017], ["O", 0.2636, 0.3753, 0.8047], ["O", 0.36, 0.3061, 0.7288], ["O", 0.9528, 0.0363, 0.5039], ["O", 0.6583, 0.7339, 0.8017], ["O", 0.0335, 0.8152, 0.5627], ["O", 0.8241, 0.7256, 0.5502], ["O", 0.7122, 0.2947, 0.9016], ["O", 0.002, 0.0584, 0.869], ["Y", 0.32, 0.4848, 0.541], ["O", 0.3289, 0.5497, 0.665], ["O", 0.8788, 0.6313, 0.7041], ["O", 0.7637, 0.8617, 0.9422], ["O", 0.7174, 0.4875, 0.5613], ["O", 0.7788, 0.2687, 0.7918], ["O", 0.6339, 0.6725, 0.8801], ["Y", 0.4035, 0.9571, 0.6613], ["O", 0.4879, 0.2817, 0.9437], ["Nb", 0.6449, 0.0571, 0.6993], ["O", 0.2588, 0.6972, 0.8895], ["O", 0.4883, 0.1411, 0.5663], ["O", 0.3407, 0.3026, 0.519], ["O", 0.2179, 0.8605, 0.7928], ["O", 0.1828, 0.1581, 0.8917], ["O", 0.333, 0.7, 0.5094], ["O", 0.6474, 0.1026, 0.9632], ["O", 0.2452, 0.4322, 0.6044], ["O", 0.0997, 0.4296, 0.6704], ["Nb", 0.7279, 0.6006, 0.7024], ["Y", 0.0304, 0.7696, 0.7968], ["O", 0.9024, 0.6332, 0.8057], ["Y", 0.06, 0.5863, 0.7026], ["O", 0.8924, 0.0486, 0.9363], ["O", 0.5039, 0.9281, 0.5159], ["O", 0.15, 0.1693, 0.9765], ["O", 0.801, 0.8097, 0.8611], ["Y", 0.5385, 0.5961, 0.8263], ["Nb", 0.0487, 0.1106, 0.9218], ["Y", 0.7446, 0.9022, 0.8039], ["Nb", 0.5214, 0.2463, 0.6282], ["O", 0.1677, 0.6546, 0.9751], ["O", 0.5294, 0.0923, 0.6533], ["O", 0.5944, 0.9323, 0.8837], ["O", 0.8616, 0.8456, 0.4781], ["O", 0.3457, 0.8377, 0.7175], ["Y", 0.5366, 0.2954, 0.5224], ["Y", 0.5171, 0.8116, 0.7531], ["O", 0.4985, 0.9026, 0.5993], ["O", 0.8961, 0.4099, 0.9714], ["O", 0.5191, 0.4362, 0.8726], ["Y", 0.2892, 0.1684, 0.5718], ["Y", 0.1935, 0.8117, 0.9315], ["Nb", 0.1953, 0.8872, 0.7267], ["Y", 0.4193, 0.2745, 0.8375], ["O", 0.5363, 0.775, 0.9472], ["O", 0.6812, 0.5631, 0.6514], ["O", 0.6046, 0.1933, 0.7234], ["O", 0.5947, 0.1474, 0.4814], ["O", 0.7102, 0.5193, 0.8253], ["Nb", 0.2564, 0.6028, 0.6202], ["O", 0.2837, 0.4299, 0.9585], ["O", 0.3044, 0.7623, 0.6094], ["Y", 0.0546, 0.3857, 0.6098], ["Nb", 0.5609, 0.9992, 0.5626], ["O", 0.5123, 0.369, 0.663], ["O", 0.4904, 0.4693, 0.5082], ["O", 0.8542, 0.5841, 0.889], ["Y", 0.6836, 0.1075, 0.8948], ["Y", 0.9309, 0.8868, 0.8989], ["O", 0.9677, 0.4166, 0.7372], ["O", 0.0966, 0.6098, 0.4825], ["Y", 0.4292, 0.7561, 0.5589], ["O", 0.9668, 0.3485, 0.5001], ["O", 0.3541, 0.5796, 0.8389], ["Y", 0.1606, 0.1013, 0.656], ["O", 0.2904, 0.0475, 0.7021], ["Nb", 0.2901, 0.5195, 0.7842], ["O", 0.3217, 0.8849, 0.9747], ["Nb", 0.5926, 0.3812, 0.9169], ["Y", 0.0127, 0.644, 0.5421], ["Y", 0.928, 0.4207, 0.9024], ["O", 0.1761, 0.5909, 0.5651], ["O", 0.5514, 0.9324, 0.7034], ["O", 0.184, 0.1413, 0.5149], ["O", 0.1873, 0.6482, 0.8049], ["O", 0.9171, 0.3183, 0.6563], ["Y", 0.1658, 0.0109, 0.8343], ["O", 0.8612, 0.5427, 0.5038], ["Y", 0.8827, 0.914, 0.5462], ["Nb", 0.2833, 0.7527, 0.8353], ["O", 0.125, 0.9151, 0.6736], ["Nb", 0.6446, 0.8047, 0.9107], ["O", 0.5035, 0.3546, 0.5828], ["O", 0.6563, 0.6474, 0.4787], ["O", 0.9873, 0.1219, 0.6721], ["O", 0.4054, 0.5856, 0.5853], ["Nb", 0.7212, 0.6262, 0.5325], ["O", 0.2569, 0.0052, 0.6089], ["O", 0.074, 0.8417, 0.8563], ["O", 0.1258, 0.2171, 0.597], ["O", 0.3503, 0.2229, 0.633], ["O", 0.1191, 0.0106, 0.7499], ["O", 0.9419, 0.1889, 0.7442], ["O", 0.6991, 0.4768, 0.7365], ["O", 0.2056, 0.5249, 0.7386], ["O", 0.5396, 0.1442, 0.8566], ["Y", 0.4523, 0.98, 0.8405], ["O", 0.3358, 0.1099, 0.8132], ["O", 0.774, 0.0388, 0.6689], ["O", 0.5645, 0.9625, 0.7903], ["O", 0.9503, 0.3353, 0.8418], ["Nb", 0.8546, 0.3977, 0.5379], ["O", 0.2975, 0.9009, 0.8661], ["O", 0.9456, 0.0474, 0.5858], ["Y", 0.8521, 0.1586, 0.6255], ["Y", 0.018, 0.1634, 0.5409], ["O", 0.1105, 0.1752, 0.806], ["O", 0.3028, 0.3402, 0.8839], ["Y", 0.9227, 0.0178, 0.7227], ["O", 0.6724, 0.2277, 0.6189], ["O", 0.004, 0.2607, 0.9303], ["Y", 0.8323, 0.432, 0.7849], ["Y", 0.6427, 0.1578, 0.7913], ["O", 0.4412, 0.5322, 0.7675], ["O", 0.0104, 0.7853, 0.9421], ["Y", 0.2618, 0.5169, 0.8996], ["Nb", 0.7879, 0.6473, 0.8447], ["O", 0.1199, 0.98, 0.9425], ["Y", 0.2876, 0.3704, 0.6726], ["O", 0.9148, 0.9046, 0.7786]]}, "definitions": "The barrier for holes is the channel's valence edge less the insulator's, and that for electrons is the insulator's conduction edge less the channel's. By our own rule, the glass's valence edge passes over one filled level for every 20 anions, which in oxides usually puts it 0.2 to 0.7 eV under the highest, and with nitrogen can put it further. Its conduction edge passes over up to as many empty levels that are spread over fewer than ten atoms.", "run_times": ["r²SCAN and HSE06 on the channel's crystal in our DFT code (8 atoms): 118 s on 16 vCPUs (AMD EPYC).", "melt, quench and vibrations of the glass with PET-MAD, 6 runs (101 atoms): 1,978 to 2,831 s each on 4 vCPUs (AMD EPYC).", "r²SCAN relaxation of the glass in our DFT code, 6 runs (101 atoms): 98 to 548 s each on 16 vCPUs (AMD EPYC, Intel Xeon).", "levels of the glass in our DFT code, once with HSE06 and twice with dielectric-dependent PBE0, 6 runs (101 atoms): 215 to 420 s each on 16 vCPUs (AMD EPYC, Intel Xeon).", "melt and quench of the insulator on the channel with PET-MAD, 10 runs (240 atoms): 745 to 1,573 s each on 16 vCPUs (AMD EPYC, Intel Xeon).", "r²SCAN relaxation of the stack in our DFT code, 10 runs (240 atoms): 264 to 1,631 s each on 16 vCPUs (AMD EPYC, Intel Xeon)."]}